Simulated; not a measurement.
{"film": "amorphous In–Ga–Zn oxide (In:Ga:Zn = 2:1:1)", "defect": "one added H", "method": "Plane-wave PAW DFT in VASP 6.6.1, with the potentials In_d, Ga_d_GW, Zn, O and H, at 450 eV, in a periodic amorphous cell of about 72 metal atoms, made self-consistent at the one k-point (¼, ¼, ¼). Each run begins with a rough one in PBEsol, which in a charged cell gives a BRMIX warning, as it starts from neutral atoms. Every run is a single point at a structure that r²SCAN relaxed in our DFT code, in a cell that a learned potential had quenched. A defect's structure is a minimum from a search about one site. It needn't be the lowest there, nor its charge the stable one. The cell has one defect for about 100 O, and a uniform background cancels any charge. Its O are matched to the perfect film's by the least movement, which also names any vacant site, and a distance from the defect is from the nearest of that site and its H. r²SCAN and LAK are meta-GGAs, and HSE06 is a screened hybrid. A shift is a core electron's binding energy, as XPS sees it, less its element's mean in the perfect cell. An initial-state shift has no hole, and is that of the depth of r²SCAN's 1s level, for the metals too. A shift with the hole comes from the cost in total energy of taking an electron from one atom's O 1s, In 3d, Ga 2p or Zn 2p shell and out of the cell, while the valence electrons relax, without spin, and the atoms and the other core electrons are held. That cost less the 1s level's depth is set against its mean over eight O, or two atoms of that metal, drawn at random from the perfect cell, and the difference is added to the initial-state shift. A defect's cell is aligned with the perfect one on the levels of the half of the atoms that lie furthest from the defect. The atoms described are any hydroxyl's O, the nearest metal to any H on metal and, where electrons are trapped, the nearby metal or pair of metals whose spheres gain most s electrons in r²SCAN. Beside an H, those must also match the metals that hold the electrons in our DFT code. If that leaves no O or no metal, the most changed one is added, which is that within 4 Å whose 1s level the defect moves most, up or down. In, Ga and Zn count as bonded to O within 2.65, 2.35 and 2.5 Å, and to H within 2.45, 2.2 and 2.25, and H to O within 1.3.", "film's_making": "The film is modelled by 8 cubic, periodic and stoichiometric cells of 171 atoms, with no surface and no hydrogen of their own. A learned potential cooled each from a melt, at 10 K/ps from 1,900 to 700 K, at no pressure. r²SCAN relaxed the cells to zero pressure, though a cube keeps a shear stress of about 1 GPa, and aged them: it put a vacancy (neutral, and +2) or a proton at each O, or a hydride beside each metal atom, relaxed, undid that and relaxed again, and kept any form that was over 0.04 eV lower with no O–O or metal–metal bond. A wider search can still find lower ones. A sputtered or ALD film isn't made so, and its structure may differ.", "known_errors": "An initial-state shift can have the wrong sign beside a defect: in our first 450 or so defects, r²SCAN's hole added 0.4 to 1.0 eV at a hydroxyl, and took 0.3 to 1.0 eV from a metal with trapped electrons, 0.2 ± 0.1 from a hydride's metal and 0.1 ± 0.2 from an O beside a vacancy. Beside a charged defect that was alone, with no free carriers, the shifts would be roughly 0.2 eV higher for each positive charge and lower for each negative one, which can be 100% of them, and that isn't added. The few drawn atoms leave the zero of the shifts with a hole unsure by about 0.04 eV, or 8% of a shift of 0.5 eV. In five defects' cells, a cutoff of 600 eV or four k-points moved r²SCAN's shifts by at most 0.01 eV, or 2% of their mean size. Between gases, such shifts were within about 5% of those of PySCF with all electrons, though each metal had only two or three gases. No larger cell was tried, and no second code has repeated a film.", "lab_check": "Against hydroxyls' measured O 1s shifts in eight crystalline hydroxides and oxyhydroxides, r²SCAN's were 14% (0.16 eV) off on average, mostly too small, which passes our bar of 25%. LAK's and HSE06's were 12% off. In amorphous InGaZnO₄, ZnGa₂O₄ and ZnAl₂O₄, seven separations of O 1s from a metal's line, less the same in that metal's own oxide, were 92% (0.23 eV) off in r²SCAN, which misses that bar, though the sources themselves scatter by 0.1 to 0.3 eV. The shifts of metal–metal bonds in GaSe and InSe had the right sign and were 33% too small, but are too few for a test. No shift at a vacancy or a hydride was checked.", "series": "XPS shifts: added H atoms in amorphous In–Ga–Zn oxide (In:Ga:Zn = 2:1:1)", "cell": {"name": "cell 8, site 147", "atoms_with_no_defect": "In36 Ga18 Zn18 O99", "side_Å": 12.94, "film's_density_g/cm³": 6.1}, "charge": "−1", "hydrogen_is": "H on metal", "atoms_within_4_Å_of_the_defect_or_described_below,_by_their_numbers_in_this_cell,_xyz_in_Å": "H 171: 0.00 0.00 0.00; In 1: -0.29 -1.29 -1.15; In 15: -1.14 0.93 1.46; O 118: 0.98 1.59 1.26; O 106: -1.03 -1.08 2.08; O 72: -1.92 0.07 -1.76; O 156: 1.98 -0.98 -1.49; In 14: 2.76 0.13 0.13; O 117: -1.52 2.42 -0.08; O 132: 0.20 2.05 -2.08; O 94: -2.06 -2.30 -0.37; Ga 44: -1.62 1.86 -1.92; O 147: 2.36 -1.43 1.53; In 22: 0.80 3.08 -0.25; O 101: 0.73 -3.20 0.10; Zn 65: 0.60 -1.61 2.83; O 151: 2.65 1.82 -1.08; Ga 38: -2.70 -1.67 1.31; O 136: -3.21 0.21 1.38; In 10: 2.01 0.65 -2.94; O 97: -0.13 -2.84 -2.57", "about_this_form": ["This form came from a search for H on metal, which usually isn't the lowest at this charge: in r²SCAN a hydroxyl beside a metal–metal bond is often lower."], "atoms": [{"line": "O 1s of atom 106", "is": "the most changed O within 4 Å", "neighbours_(and_how_many_O_each_metal_has)": "Zn at 1.87 Å (4 O), Ga at 1.93 Å (5 O), In at 2.11 Å (5 O)", "from_the_defect_Å": 2.56, "in_the_perfect_film": "Zn at 1.95 Å (4 O), Ga at 2.10 Å (5 O), In at 2.12 Å (5 O), In at 2.30 Å (6 O)", "moved_from_there_Å": 0.86, "initial-state_shift_in_r²SCAN_eV": -0.47, "of_which_the_change_from_the_perfect_film_eV": -0.97, "shift_with_the_hole_eV": {"r²SCAN": -0.44, "LAK": -0.45, "HSE06": -0.47}}, {"line": "In 3d of atom 1", "is": "the nearest metal to an H on metal", "neighbours": "O at 2.11, 2.18, 2.22, 2.32 and 2.50 Å; H at 1.75 Å; nearest metal In at 3.17 Å", "from_the_defect_Å": 1.75, "in_the_perfect_film": "O at 2.09, 2.17, 2.17, 2.18, 2.30 and 2.39 Å; nearest metal In at 3.19 Å", "moved_from_there_Å": 0.2, "initial-state_shift_in_r²SCAN_eV": 0.09, "of_which_the_change_from_the_perfect_film_eV": -0.08, "shift_with_the_hole_eV": {"r²SCAN": -0.14, "LAK": -0.11, "HSE06": -0.15}}], "other_atoms_within_4_Å": {"columns": "the atom (and its neighbours), its distance from the defect in Å, its initial-state shift in r²SCAN, and the change in that from the perfect film, in eV", "rows": ["In 15 (5 O and 1 H, was 5 O) 2.08 0.21 -0.23", "O 118 (In4) 2.25 0.11 -0.15", "O 72 (In2Ga) 2.61 -0.25 -0.19", "O 156 (In4, was In3) 2.67 -0.26 -0.16", "In 14 (6 O) 2.77 0.38 0.13", "O 117 (In2GaZn) 2.86 0.29 -0.10", "O 132 (In3Ga) 2.93 -0.13 -0.03", "O 94 (In2Ga, was In3Ga) 3.10 -0.31 -0.26", "Ga 44 (4 O) 3.12 -0.04 -0.03", "O 147 (InGa2Zn) 3.15 0.54 -0.08", "In 22 (7 O) 3.19 0.17 0.03", "O 101 (In3Ga) 3.28 -0.16 -0.15", "Zn 65 (4 O) 3.31 0.02 -0.31", "O 151 (In4) 3.39 0.30 0.09", "Ga 38 (5 O) 3.44 -0.09 -0.26", "O 136 (In2GaZn) 3.50 0.10 -0.29", "In 10 (6 O) 3.62 -0.10 0.14", "O 97 (In4) 3.83 0.01 0.20"]}, "initial-state_shifts_in_r²SCAN_of_the_cell's_99_O": {"mean_change_from_the_perfect_film_of_the_12_within_4_Å_eV": -0.17, "greatest_eV": {"here": 1.0, "at_the_same_sites_in_the_perfect_film": 1.08}, "number_over_+0.8_eV": {"here": 3, "at_the_same_sites_in_the_perfect_film": 3}}, "rough_addition_to_the_shifts_beside_the_defect_if_it_were_alone,_with_no_background_or_free_carriers,_as_a_point_charge_in_the_film's_calculated_static_permittivity_eV": -0.19, "mean_seconds_for_one_hole_on_16_vCPUs,_with_the_last_two_starting_from_r²SCAN's_orbitals": {"the start in PBEsol": 178, "r²SCAN": 314, "LAK": 406, "HSE06": 2392}, "run_times": ["r²SCAN ground state, with core levels and field gradients, in VASP, 2 runs (171 to 172 atoms): 750 to 1,074 s each on 16 vCPUs (AMD EPYC, Intel Xeon).", "single points with a core hole in r²SCAN, then LAK, then HSE06, in VASP, 2 runs (172 atoms): 2,997 to 3,589 s each on 16 vCPUs (AMD EPYC).", "LAK ground state, with core levels and field gradients, in VASP (172 atoms): 640 s on 16 vCPUs (Intel Xeon).", "HSE06 ground state, with core levels and field gradients, in VASP (172 atoms): 3,031 s on 16 vCPUs (AMD EPYC)."]}